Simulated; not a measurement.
{"formula": "Ba2VN3", "space_group": "Cmce", "property": "surface energy and band edges", "of": {"face": "(0 2 1)", "termination": "Ba, with N at 0.37 Å, Ba at 1.10 Å, N at 1.59 Å, V at 2.12 Å, N at 2.47 Å and BaN2 at 2.88 Å beneath it as cut"}, "method": {"name": "r²SCAN on a slab, with HSE06 for the band edges that are marked so", "program": "dft", "known_error": "In our tests on ten faces, ionisation energies were on average 0.4 eV off in HSE06 and 0.8 in r²SCAN, and up to 1.1 and 1.7 too low (MgO), and seven faces' affinities 0.3 and 0.4 eV off on average, and up to 0.9 and 1.2; the surface energy is untested."}, "notes": ["The band edges are the crystal's own, and leave out the face's states in the gap.", "The cut isn't flat, but goes round some atoms.", "The cut breaks 16.7 Ba–N (2.80 to 2.93 Å) bonds per nm², for the two new faces together.", "The slab is bare and stoichiometric. A learned potential (PET-OMat) chose its cut and starting positions, from which r²SCAN relaxed it, with its middle held. A reconstruction may have been missed.", "The remaining notes are on the crystal's structure and ground state.", "The gap in r²SCAN is typically 20 to 30% too narrow, by our tests."], "caution": "Some of these results are doubtful; see the notes after them.", "structure": {"cell": {"a": 5.885, "b": 11.576, "c": 12.998}, "sites": [["Ba", "8f", 0, 0.0558, 0.1456], ["Ba", "8f", 0, 0.1411, 0.5775], ["V", "8f", 0, 0.245, 0.3321], ["N", "8e", 0.25, 0.277, 0.25], ["N", "8f", 0, 0.0961, 0.3658], ["N", "8f", 0, 0.1665, 0.9426]], "relaxed_in": "r²SCAN", "starting_structure": "a calculated one from the Materials Project", "slab": {"atoms": 72, "thickness_A": 15.9, "surface_cell": {"a": 5.89, "b": 14.53, "gamma": 78.3}}}, "values": {"surface_energy_J_per_m2": 0.87, "ionisation_energy_eV": 2.22, "electron_affinity_eV": 0.44, "ionisation_energy_hse06_eV": 2.53, "electron_affinity_hse06_eV": 0.12, "gap_at_face_eV": 1.38, "empty_surface_states_below_conduction_bottom_eV": 0.4, "tensile_surface_stress_averaged_over_directions_N_per_m": 1.2, "outer_atoms_move_out_from_slab_middle_A": {"Ba": -0.16}}, "ground_state": {"method": "r²SCAN", "program": "dft", "energy_above_hull_meV_per_atom": 0, "magnetic_order": "none"}, "notes_on_the_results": {"notes": ["The lowest of the face's empty states lies only 0.85 eV under the vacuum level, and so may reach well outside the face.", "The surface stress isn't converged with thickness: a thinner slab gives 1.5 N/m.", "The remaining notes are on the crystal's structure and ground state.", "Learned potentials relaxed some other structures of this formula and put them higher, and DFT didn't calculate them, so one may still be lower."]}, "run_times": {"this_property": ["The learned potential PET-OMat, first guess at the structure, which DFT may not use (24 atoms): 7 s on 4 vCPUs (Intel Xeon).", "The learned potential PET-OMat, screening and relaxations of candidate slabs, 3 runs (at most 128 atoms): from 39 s (1 face) to 6.2 min (14 faces) on 16 vCPUs (Intel Xeon), summing to 8.8 min.", "r²SCAN relaxation in a fixed cell, 6 runs (cell with vacuum): from 14 s (24 atoms, 9 k-points, 6 steps) to 60 s (72 atoms, 9 k-points, 8 steps) on 16 vCPUs (AMD EPYC), summing to 3.5 min.", "r²SCAN single point, 5 runs (cell with vacuum): from 20 s (48 atoms, 8 k-points) to 38 s (72 atoms, 8 k-points) on 16 vCPUs (AMD EPYC), summing to 2.4 min.", "r²SCAN single point, 7 runs: from 10 s (24 atoms, 9 k-points, cell with vacuum) to 31 s (24 atoms, 40 k-points) on 4 vCPUs (AMD EPYC), summing to 2.9 min.", "r²SCAN single point with band energies, 3 runs (cell with vacuum): from 56 s (48 atoms, 16 k-points, bands at 26 k-points) to 92 s (72 atoms, 8 k-points, bands at 18 k-points) on 16 vCPUs (AMD EPYC), summing to 3.7 min.", "r²SCAN single point with band energies (24 atoms, 24 k-points, bands at 1 k-point): 16 s on 4 vCPUs (AMD EPYC).", "HSE06 single point with band energies (24 atoms, 24 k-points, bands at 1 k-point): 30 s on 16 vCPUs (AMD EPYC).", "HSE06 single point, 3 runs (cell with vacuum): from 4.1 min (24 atoms, 9 k-points) to 16 min (48 atoms, 3 k-points) on 16 vCPUs (AMD EPYC), summing to 29 min.", "Together these used 13 vCPU-hours.", "These runs were for 3 cuts of its faces together."]}}